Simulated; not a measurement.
{"material": "amorphous SiO₂/largely crystalline HfO₂ with an oxide layer of 75% Mg and 25% Ge", "family": "dipole layers between amorphous silica and largely crystalline hafnia", "design": {"dopant": "Ge", "codopant": "Mg", "share": 75}, "added_cations_1e14_per_cm2": {"Ge": 1.81, "Mg": 5.44}, "method": "Learned potentials made this structure. NEP89 quenched the two films, and PET-MAD relaxed them, and then, with every mass set to 25 u, melted the middle of the stack at 5000 K, held it at 3200 K for 4.5 ps, cooled it to 1400 K in 9 ps and then to 100 K, and relaxed it. r²SCAN at 500 eV (PAW, Γ point, dipole correction) then relaxed it for up to 12 steps, towards 0.12 eV/Å. Atoms tagged 0 stayed where the potentials put them, and those tagged 2 moved as one body. The undoped stacks' and crystalline oxides' values were calculated beforehand in the DFT code, with the same PAW files. A threshold shift is the vacuum step of a blank, which is the same stack with a layer of HfO₂, less this stack's.", "check_against_measurements": "This method missed its check: for six elements, differences between mean shifts were 0.32 V off, where 0.25 was allowed and predicting no change gives 0.44. That supports a large change's direction, and not its size. The other quantities are unchecked. No measured shift was compared for Ge.", "limits": "There is no silicon channel, gate metal or fixed charge, and the layer was put at the interface by hand. The potentials have no explicit long-range electrostatics. PET-MAD's energies favour large dipoles more than r²SCAN's do, so it probably exaggerates differences between layers. The slab's free faces can set its gap. The melt's height is fixed by an assumed volume for each oxide, which the added thickness mostly repeats.", "note": "This is one small glass. Its step scatters from glass to glass by 0.6 to 1.2 V, depending on the layer, so only the mean of many is a prediction. A state's shares are as the DFT code divides it among the atoms, and another division would give other shares.", "zero_of_the_shifts": "The blank only adds HfO₂ to HfO₂, which should shift nothing, yet its vacuum step lies 0.26 ± 0.05 V from that of the stack with no layer, for an unknown cause. So the zero of these shifts is unsure by about that much, and those from the blank were mostly more negative than the measured ones.", "threshold_shift_of_all_cells_V": {"mean": -0.305, "standard_error": 0.086, "cells": 127, "mean_from_the_stack_with_no_layer": -0.042}, "r2SCAN": {"vacuum_step_hafnia_less_silica_eV": -1.642, "slab_gap_eV": 3.785, "highest_filled_state_shares": {"O": 0.95, "Si": 0.04, "Hf": 0.0, "Mg": 0.01, "Ge": 0.0}, "lowest_empty_state_shares": {"O": 0.52, "Si": 0.02, "Hf": 0.35, "Mg": 0.02, "Ge": 0.09}, "threshold_shift_V": 0.674, "largest_force_left_eV_per_angstrom": 0.085, "dopants": {"Ge": {"effective_coordination_number": 3.92, "oxygen_bond_angstrom": 1.771, "share_of_its_oxygens_on_Si": 0.38, "share_of_its_oxygens_on_Hf": 0.62}, "Mg": {"effective_coordination_number": 4.29, "oxygen_bond_angstrom": 2.065, "share_of_its_oxygens_on_Si": 0.57, "share_of_its_oxygens_on_Hf": 0.57}}, "Si_O_Si_bridges": 42, "oxygens_on_one_Si": 12, "O_O_bonds": 0}, "structure_from_the_learned_potentials": {"cell_angstrom": [10.5, 10.5, 28.0], "elements": "O O O Si O O Si O O Si Si Si O O Si Si O Si O Si O Si Si Si O O Si O Si O O O Si Si O O Si O O Si O O Si O O O O O O O O O O Si O Si Si O O Si O O O O O O O O Si O O O O Hf Hf O O O O O O O O Hf Hf O O Hf O O O Hf O O O O Hf Hf O O O O Hf O Hf O O O Hf O Hf Hf O O O O O Hf Hf Hf O O O Hf Hf O O Hf O Hf O O O Hf O Hf O O O O Hf O Hf O O Mg Mg Ge O O O O Mg O O O O Mg O Mg Ge Mg", "tags": "011011110011110001000010000011011101011110111101000011001110011110001010212112212221211212111111112222111222212212111221122122111222221121122211111111111111111111", "positions_angstrom": [[9.99, 1.163, 5.218], [6.373, 8.857, 10.214], [2.767, 7.963, 12.67], [6.334, 0.602, 7.008], [10.082, 8.494, 9.237], [5.417, 7.335, 17.279], [7.642, 3.811, 14.898], [2.977, 10.385, 11.554], [8.33, 4.993, 7.71], [7.31, 4.896, 8.974], [0.493, 1.698, 9.082], [5.632, 7.52, 9.636], [10.094, 0.53, 9.736], [0.277, 2.996, 10.096], [10.016, 8.405, 7.598], [2.273, 7.023, 6.828], [2.165, 5.665, 5.93], [9.112, 5.124, 12.971], [5.89, 4.426, 8.294], [10.462, 2.546, 6.007], [2.137, 4.033, 7.999], [7.879, 7.685, 5.784], [6.105, 5.145, 12.91], [8.198, 4.75, 6.093], [9.816, 9.944, 7.097], [5.176, 10.099, 6.456], [4.969, 8.501, 6.678], [7.59, 0.715, 5.989], [7.462, 10.333, 12.173], [6.833, 6.374, 9.488], [8.616, 7.689, 7.222], [6.169, 4.189, 14.299], [9.913, 4.39, 10.161], [9.999, 9.572, 10.473], [2.608, 6.528, 8.353], [8.306, 4.16, 10.027], [9.007, 10.452, 5.772], [5.623, 4.002, 11.824], [2.336, 4.998, 10.587], [6.162, 10.389, 9.775], [3.592, 2.362, 11.052], [3.49, 7.952, 6.233], [2.023, 9.356, 12.413], [8.714, 9.547, 11.469], [6.838, 0.768, 10.96], [3.292, 4.033, 12.971], [8.546, 9.016, 5.021], [10.118, 4.861, 11.725], [6.987, 0.029, 8.372], [0.841, 7.789, 6.877], [8.214, 6.169, 5.25], [1.482, 3.083, 5.646], [4.525, 7.073, 10.65], [4.397, 3.021, 12.341], [6.249, 7.796, 5.94], [5.566, 3.624, 6.895], [1.877, 5.258, 9.079], [7.631, 5.677, 12.581], [2.053, 1.211, 9.296], [2.477, 4.132, 6.414], [10.492, 2.224, 7.59], [7.833, 0.475, 17.432], [7.931, 5.269, 15.698], [4.612, 0.39, 9.569], [0.704, 9.226, 11.494], [5.664, 2.043, 7.208], [4.088, 3.887, 6.267], [4.992, 8.235, 8.266], [3.29, 0.912, 10.343], [6.736, 4.058, 5.846], [0.208, 5.401, 9.178], [9.41, 3.754, 5.663], [3.677, 0.401, 20.966], [9.142, 0.357, 18.926], [2.264, 5.658, 21.45], [2.475, 3.955, 17.331], [10.366, 5.63, 18.96], [8.885, 2.16, 22.93], [8.887, 9.155, 22.931], [2.554, 5.734, 19.276], [1.149, 0.409, 21.165], [6.4, 3.91, 21.166], [0.827, 9.159, 22.977], [6.538, 5.66, 17.74], [10.181, 0.408, 22.557], [10.248, 2.117, 18.36], [2.617, 7.375, 17.152], [2.265, 9.158, 21.451], [5.265, 3.977, 17.102], [8.886, 5.66, 22.932], [7.75, 9.12, 19.297], [9.201, 3.86, 18.933], [7.845, 2.126, 19.402], [5.001, 9.514, 18.373], [7.808, 5.725, 19.372], [1.699, 10.058, 13.937], [3.893, 7.496, 18.738], [6.546, 2.202, 17.543], [8.928, 7.403, 20.973], [3.635, 9.156, 22.924], [8.929, 0.404, 20.974], [0.826, 2.159, 22.978], [5.701, 0.19, 14.469], [4.308, 9.353, 14.711], [1.414, 5.752, 17.595], [6.401, 0.411, 21.165], [3.676, 3.905, 20.967], [1.148, 3.908, 21.162], [4.928, 7.408, 22.552], [7.048, 9.645, 15.558], [7.517, 9.159, 21.458], [2.263, 2.159, 21.45], [7.909, 7.33, 17.384], [6.074, 2.158, 22.979], [5.033, 5.616, 19.088], [7.708, 3.903, 17.719], [0.049, 4.42, 16.534], [4.928, 0.407, 22.551], [10.181, 3.908, 22.556], [1.431, 2.108, 17.102], [2.435, 2.165, 19.192], [1.15, 7.408, 21.164], [6.402, 7.41, 21.167], [3.93, 3.864, 18.798], [4.928, 3.908, 22.551], [6.075, 5.658, 22.979], [10.402, 7.001, 16.726], [6.711, 8.987, 17.392], [2.679, 9.108, 19.394], [7.515, 2.159, 21.457], [3.634, 2.156, 22.921], [3.635, 5.66, 22.922], [0.828, 5.657, 22.977], [10.181, 7.407, 22.556], [2.403, 0.335, 17.194], [9.27, 7.473, 18.84], [3.678, 7.404, 20.966], [4.98, 2.046, 18.864], [10.226, 9.218, 18.65], [8.926, 3.907, 20.974], [7.516, 5.659, 21.459], [6.075, 9.16, 22.978], [3.592, 0.368, 18.858], [0.897, 2.035, 12.741], [9.932, 6.063, 14.032], [4.737, 8.205, 13.009], [8.581, 0.709, 15.329], [1.234, 1.318, 14.225], [6.178, 9.49, 12.765], [0.062, 1.2, 15.592], [8.802, 3.731, 13.761], [2.398, 2.221, 15.251], [2.727, 9.242, 15.835], [5.277, 1.374, 16.134], [4.824, 1.907, 13.449], [7.807, 0.679, 13.504], [5.063, 6.302, 13.154], [4.313, 2.928, 15.208], [7.644, 2.441, 15.683], [1.747, 3.469, 11.773], [9.659, 5.755, 15.747], [3.42, 6.085, 11.874]]}, "structure_after_r2SCAN": {"cell_angstrom": [10.5, 10.5, 28.0], "elements": "O O O Si O O Si O O Si Si Si O O Si Si O Si O Si O Si Si Si O O Si O Si O O O Si Si O O Si O O Si O O Si O O O O O O O O O O Si O Si Si O O Si O O O O O O O O Si O O O O Hf Hf O O O O O O O O Hf Hf O O Hf O O O Hf O O O O Hf Hf O O O O Hf O Hf O O O Hf O Hf Hf O O O O O Hf Hf Hf O O O Hf Hf O O Hf O Hf O O O Hf O Hf O O O O Hf O Hf O O Mg Mg Ge O O O O Mg O O O O Mg O Mg Ge Mg", "tags": "011011110011110001000010000011011101011110111101000011001110011110001010212112212221211212111111112222111222212212111221122122111222221121122211111111111111111111", "positions_angstrom": [[9.99, 1.163, 5.218], [6.412, 8.865, 10.197], [2.839, 7.934, 12.648], [6.334, 0.602, 7.008], [10.132, 8.468, 9.227], [5.757, 7.341, 17.103], [7.811, 3.813, 14.768], [3.055, 10.36, 11.509], [8.33, 4.993, 7.71], [7.31, 4.896, 8.974], [0.532, 1.699, 9.063], [5.657, 7.536, 9.627], [10.163, 0.512, 9.713], [0.302, 2.992, 10.07], [10.016, 8.405, 7.598], [2.273, 7.023, 6.828], [2.165, 5.665, 5.93], [9.236, 5.162, 12.878], [5.89, 4.426, 8.294], [10.462, 2.546, 6.007], [2.137, 4.033, 7.999], [7.879, 7.685, 5.784], [6.227, 5.175, 12.842], [8.198, 4.75, 6.093], [9.816, 9.944, 7.097], [5.176, 10.099, 6.456], [4.969, 8.501, 6.678], [7.59, 0.715, 5.989], [7.566, 10.373, 12.101], [6.841, 6.379, 9.48], [8.616, 7.689, 7.222], [6.331, 4.201, 14.213], [9.938, 4.385, 10.1], [10.075, 9.557, 10.443], [2.608, 6.528, 8.353], [8.327, 4.166, 10.013], [9.007, 10.452, 5.772], [5.72, 4.042, 11.753], [2.375, 5.007, 10.552], [6.188, 10.396, 9.769], [3.682, 2.354, 11.024], [3.49, 7.952, 6.233], [2.108, 9.324, 12.364], [8.779, 9.536, 11.412], [6.902, 0.796, 10.908], [3.388, 4.076, 12.877], [8.546, 9.016, 5.021], [10.214, 4.905, 11.627], [6.987, 0.029, 8.372], [0.841, 7.789, 6.877], [8.214, 6.169, 5.25], [1.482, 3.083, 5.646], [4.575, 7.128, 10.691], [4.499, 3.051, 12.282], [6.249, 7.796, 5.94], [5.566, 3.624, 6.895], [1.88, 5.26, 9.06], [7.751, 5.718, 12.522], [2.1, 1.236, 9.285], [2.477, 4.132, 6.414], [10.492, 2.224, 7.59], [8.18, 0.464, 17.229], [8.142, 5.263, 15.57], [4.648, 0.387, 9.536], [0.774, 9.21, 11.469], [5.664, 2.043, 7.208], [4.088, 3.887, 6.267], [4.992, 8.235, 8.266], [3.34, 0.915, 10.315], [6.736, 4.058, 5.846], [0.218, 5.399, 9.113], [9.41, 3.754, 5.663], [4.096, 0.413, 20.749], [9.522, 0.355, 18.706], [2.683, 5.67, 21.234], [2.797, 3.968, 17.103], [10.773, 5.672, 18.821], [9.304, 2.171, 22.714], [9.306, 9.167, 22.715], [2.937, 5.738, 19.055], [1.568, 0.42, 20.949], [6.819, 3.921, 20.949], [1.246, 9.171, 22.761], [6.886, 5.668, 17.557], [10.6, 0.419, 22.341], [10.618, 2.118, 18.23], [2.932, 7.385, 16.973], [2.684, 9.17, 21.234], [5.588, 3.973, 16.938], [9.305, 5.671, 22.716], [8.15, 9.13, 19.093], [9.59, 3.897, 18.693], [8.225, 2.105, 19.195], [5.398, 9.515, 18.234], [8.215, 5.754, 19.148], [1.818, 10.038, 13.878], [4.25, 7.515, 18.535], [6.889, 2.18, 17.439], [9.348, 7.414, 20.756], [4.054, 9.168, 22.707], [9.348, 0.415, 20.758], [1.246, 2.171, 22.762], [5.835, 0.202, 14.4], [4.456, 9.366, 14.601], [1.76, 5.75, 17.409], [6.82, 0.422, 20.948], [4.095, 3.917, 20.751], [1.567, 3.92, 20.946], [5.348, 7.42, 22.336], [7.25, 9.651, 15.392], [7.936, 9.171, 21.242], [2.682, 2.171, 21.233], [8.271, 7.336, 17.167], [6.494, 2.17, 22.762], [5.41, 5.623, 18.919], [8.019, 3.892, 17.584], [0.206, 4.406, 16.511], [5.347, 0.419, 22.334], [10.6, 3.919, 22.34], [1.759, 2.089, 16.966], [2.813, 2.181, 18.972], [1.569, 7.419, 20.948], [6.821, 7.421, 20.95], [4.285, 3.893, 18.595], [5.348, 3.92, 22.335], [6.494, 5.669, 22.763], [10.735, 6.995, 16.542], [7.062, 8.98, 17.213], [3.069, 9.131, 19.181], [7.934, 2.171, 21.24], [4.053, 2.168, 22.704], [4.055, 5.671, 22.706], [1.248, 5.669, 22.76], [10.6, 7.419, 22.34], [2.716, 0.321, 17.032], [9.647, 7.489, 18.631], [4.097, 7.416, 20.749], [5.35, 2.09, 18.769], [10.612, 9.224, 18.43], [9.345, 3.918, 20.758], [7.935, 5.671, 21.242], [6.494, 9.172, 22.762], [3.993, 0.39, 18.626], [1.03, 2.009, 12.647], [10.116, 6.058, 13.932], [4.852, 8.214, 12.856], [8.794, 0.72, 15.178], [1.415, 1.308, 14.125], [6.298, 9.522, 12.701], [0.28, 1.21, 15.514], [8.957, 3.746, 13.63], [2.624, 2.213, 15.092], [2.87, 9.194, 15.699], [5.477, 1.347, 16.112], [4.97, 1.952, 13.391], [7.942, 0.745, 13.397], [5.184, 6.316, 13.134], [4.562, 2.952, 15.174], [7.824, 2.441, 15.54], [1.826, 3.472, 11.701], [9.879, 5.751, 15.645], [3.486, 6.052, 11.861]]}, "run_times": ["melt and quench of 2 cells with the learned potential PET-MAD, 64 runs (162 atoms): 1,965 to 5,062 s each on 4 vCPUs (AMD EPYC, Intel Xeon).", "r²SCAN relaxation, 128 runs (162 atoms): 95 to 1,274 s each on 16 vCPUs (AMD EPYC, Intel Xeon).", "HSE06 single point, 3 runs (162 atoms): 422 to 584 s each on 16 vCPUs (AMD EPYC)."]}